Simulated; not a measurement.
{"formula": "RbCeTeSe", "space_group": "R3m", "property": "band gap and magnetic moments under pressure", "method": {"name": "r²SCAN+rVV10, from cells of slightly less and more volume with the shape and atoms relaxed, at 0 K", "program": "dft", "known_error": "In our tests of r²SCAN on nine mostly stiff crystals without moments, the gap's dE/d ln V was on average 1.0 eV from the measured one and its dE/dP 7 meV per GPa, though a soft crystal's error per GPa can be many times that, and those tests say nothing of a magnet's slopes."}, "notes": ["The slopes leave out spin–orbit coupling, which can change them.", "The remaining notes are on the crystal's structure and ground state.", "r²SCAN leaves the 4f electron of trivalent Ce at the Fermi level, which can make an insulator a metal. A partly filled 4f shell has several states in r²SCAN, and a calculation can end in one that is up to 0.1 eV per atom above the lowest.", "r²SCAN+rVV10 can choose the wrong magnetic order, or give one to a crystal that really has none."], "caution": "Some of these results are doubtful; see the notes after them.", "structure": {"cell": {"a": 4.523, "c": 24.492}, "sites": [["Rb", "3a", 0, 0, 0], ["Ce", "3a", 0, 0, 0.49], ["Te", "3a", 0, 0, 0.2319], ["Se", "3a", 0, 0, 0.7616]], "relaxed_in": "r²SCAN+rVV10", "starting_structure": "a calculated one from the Open Quantum Materials Database"}, "values": {"gap_slope_with_pressure_meV_per_GPa": -14.2, "gap_slope_with_log_volume_eV": 0.46, "least_direct_gap_slope_with_log_volume_eV": 0.45, "log_moment_slope_with_log_volume": 0.09, "hydrostatic_bulk_modulus_GPa": 32.4}, "ground_state": {"method": "r²SCAN+rVV10", "program": "dft", "energy_above_hull_meV_per_atom": 11, "band_gap_eV": 0.99, "band_gap_with_spin_orbit_eV": 0.92, "magnetic_order": "antiferromagnetic", "kind_of_order_is_decided_in_this_method": false}, "notes_on_the_results": {"notes": ["With 2% less and more volume (steps of 0.02 in ln V), and the shape and atoms relaxed, in the same magnetic order, the pressure changes by +0.68 and −0.62 GPa, which is a bulk modulus of 32.4 GPa. Each 1% of volume changes a by 0.30% and c by 0.39%.", "The r²SCAN+rVV10 gap changes by −10 meV when squeezed and by +9 meV when stretched, so dE/d ln V is 0.46 eV and dE/dP is −14.2 meV per GPa.", "The gap stays direct, so the least direct gap has nearly the same slope.", "The integral of the spin density's size, which is 0.29 μB per atom, changes by −0.18% when squeezed and by +0.17% when stretched, so d ln m/d ln V is 0.09.", "A slope of under 1 eV in the volume is within the method's error, so even its sign is unsure.", "The remaining notes are on the crystal's structure and ground state.", "The magnetic order is undecided, since the lowest states are too close to rank with confidence.", "Beside the open 4f shell of trivalent Ce, the gap in r²SCAN+rVV10 usually opens at the 4f levels, and one of this size was typically a third of HSE06's in our tests."]}, "run_times": {"this_property": ["r²SCAN+rVV10 relaxation in a fixed cell, 7 runs (8 atoms, 140 k-points, spin-polarised): from 61 s (3 steps) to 3.7 min (4 steps) on 16 vCPUs, summing to 16 min.", "r²SCAN+rVV10 single point with band energies, 3 runs (8 atoms, 140 k-points, bands at 63 k-points, spin-polarised): 70 s to 1.9 min each on 16 vCPUs (Intel Xeon), summing to 4.5 min.", "Together these used 5.6 vCPU-hours."]}}